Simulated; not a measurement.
{"material": "WP₂ on Si(001)", "family": "metallic compounds on silicon and germanium", "design": {"semiconductor": "Si", "face": "(001)", "contact": "WP2"}, "name": "WP₂ on Si(001)", "semiconductor": "Si", "semiconductor_face": "(001)", "contact": "WP2", "contact_structure": "relaxed from COD 1537273", "contact_space_group": "Cmc2_1", "spin": "none, so any magnetic order is left out", "terminating_element": null, "segregated_element": null, "method": "Periodic cells of alternating semiconductor and contact, each with two interfaces and its own orientation of the contact, which takes the strain. The learned potential PET-MAD chose each cell's endings and arrangement. Our DFT code then relaxed all but the semiconductor's middle in r²SCAN (PAW, 480 eV). A barrier joins r²SCAN's Fermi level to the bulk's HSE06 band edges through the electrostatic potential in that middle, with spin–orbit coupling in the valence edge. It and the interface energy are means of the cell's two interfaces. The interface energy is against the bulk semiconductor and the strained contact, whose strain energy is the learned potential's, at the chemical potentials given, which are in the middle of any range that is left free, and against the pure element for any added atoms. That with no reservoir has each cell at the potentials that favour it least, of those that the two crystals allow. A relaxation has settled once its forces are under 0.12 eV/Å and the next step promises under 0.03 eV, or once they are under 0.35 eV/Å and two steps have gained under 0.03 eV.", "check_against_measurements": {"summary": "This method failed its comparison with measurements on such contacts. Against published barriers of 12 compound contacts on Si and Ge, half of them sputtered nitrides and most with one reading, it was 0.30 eV off (root mean square). The difference between two contacts was 0.36 eV off, which is worse than the 0.26 eV of predicting none, and had the right sign in only 7 of 18 pairs that differ by 0.2 eV or more. Three of the nitrides, including the worst miss, had an amorphous layer at the interface, which the calculation lacks, but it fails without them too. SiGe and interface energies are unchecked. So these values are this method's, and aren't known to be a real contact's.", "properties": {}}, "notes": ["every interface is clean and at 0 K; the search lets the outer 3 to 4 Å of each crystal mix, which for a reactive metal can take up most or all of the contact, as that may be only 11 Å thick", "the search is short and can miss the lowest arrangement, and the barriers have no image lowering or band bending", "the k-mesh is shifted to leave out the zone's centre, so states at a band's very edge aren't sampled; a negative barrier means that the Fermi level lies in the band, and its size is rough", "VASP supplied the band edges' small steps from the k-mesh to the true extrema, and the spin–orbit shift"], "caution": "Some of these results are doubtful; see the notes after them.", "electron_barrier_eV": 0.34, "hole_barrier_eV": 0.78, "hse06_band_gap_eV": 1.12, "interface_energy_J_per_m2": 1.35, "interface_energy_with_no_reservoir_J_per_m2": 1.54, "values_are": "means over the cells", "cells_without_a_result": 0, "barrier_standard_error_eV": 0.28, "barrier_standard_error_is": "from these cells' scatter", "chemical_potentials_against_the_elements_eV": {"Si": 0.0, "W": -0.61, "P": -0.3}, "cells": [{"contact_face": "(021)", "contact_strains_percent": [2.7, -3.3], "area_angstrom2": 118.4, "formula": "P70Si144W30", "electron_barrier_eV": 0.06, "hole_barrier_eV": 1.05, "interface_energy_J_per_m2": 1.34, "k_mesh": [4, 4, 1], "largest_force_eV_per_angstrom": 0.098, "relaxation_settled": true, "thickest_mixed_layer_angstrom": 0.0, "contact_atoms": 100, "contact_atoms_over_3.6_angstrom_from_the_semiconductors": 70, "structure_from_the_learned_potential": {"lattice_angstrom": [[7.693, 7.693, 0.0], [-7.693, 7.693, 0.0], [-6.818, 0.731, 37.799]], "species": ["P", "P", "P", "P", "P", "W", "W", "W", "W", "W", "W", "W", "W", "W", "W", "P", "P", "P", "P", "P", "P", "P", "P", "P", "P", "P", "P", "P", "P", "P", "Si", "Si", "Si", "Si", "Si", "Si", "Si", "Si", "Si", "Si", "Si", "Si", "Si", "Si", "Si", "Si", "Si", "Si", "Si", "Si", "Si", "Si", "Si", "Si", "Si", "Si", "Si", "Si", "Si", "Si", "Si", "Si", "Si", "Si", "Si", "Si", "Si", "Si", "Si", "Si", "Si", "Si", "Si", "Si", "Si", "Si", "Si", "Si", "Si", "Si", "Si", "Si", "Si", "Si", "Si", "Si", "Si", "Si", "Si", "Si", "Si", "Si", "Si", "Si", "Si", "Si", "Si", "Si", "Si", "Si", "Si", "Si", "Si", "Si", "Si", "Si", "Si", "Si", "Si", "Si", "Si", "Si", "Si", "Si", "Si", "Si", "Si", "Si", "Si", "Si", "Si", "Si", "Si", "Si", "Si", "Si", "Si", "Si", "Si", "Si", "Si", "Si", "Si", "Si", "Si", "Si", "Si", "Si", "Si", "Si", "Si", "Si", "Si", "Si", "Si", "Si", "Si", "Si", "Si", "Si", "Si", "Si", "Si", "Si", "Si", "Si", "Si", "Si", "Si", "Si", "Si", "Si", "Si", "Si", "Si", "Si", "Si", "Si", "Si", "Si", "Si", "Si", "Si", "Si", "P", "P", "P", "P", "P", "P", "P", "P", "P", "P", "P", "P", "P", "P", "P", "W", "W", "W", "W", "W", "W", "W", "W", "W", "W", "P", "P", "P", "P", "P", "P", "P", "P", "P", "P", "P", "P", "P", "P", "P", "P", "P", "P", "P", "P", "W", "W", "W", "W", "W", "W", "W", "W", "W", "W", "P", "P", "P", "P", "P", "P", "P", "P", "P", "P", "P", "P", "P", "P", "P"], "cartesian_positions_angstrom": [[5.773, 6.086, -15.814], [2.696, 6.106, -15.721], [1.157, 13.801, -15.703], [-3.465, 6.118, -15.63], [-0.372, 6.118, -15.643], [4.26, 8.044, -15.448], [7.28, 8.048, -15.444], [1.204, 8.056, -15.341], [-5.043, 8.062, -15.336], [-1.916, 8.044, -15.315], [-1.92, 11.258, -14.977], [-3.452, 3.672, -14.874], [-0.393, 3.676, -14.882], [1.181, 11.327, -14.88], [2.673, 3.637, -14.889], [2.745, 9.564, -13.996], [1.111, 1.881, -13.995], [5.774, 9.541, -14.004], [-0.362, 9.568, -13.978], [-3.474, 9.569, -13.976], [-0.45, 12.327, -13.38], [4.299, 4.632, -13.383], [4.645, 6.876, -13.325], [-0.801, 14.571, -13.323], [2.614, 12.433, -13.254], [1.236, 4.739, -13.261], [1.475, 7.028, -13.006], [-5.32, 7.031, -13.002], [-1.92, 7.028, -12.939], [-1.913, 4.636, -12.934], [-3.741, 4.005, -11.614], [-0.088, 4.008, -11.606], [3.382, 7.534, -11.618], [-7.227, 7.53, -11.614], [-0.175, 7.552, -11.559], [-3.666, 7.554, -11.558], [-0.729, 11.642, -11.253], [-3.12, 11.644, -11.253], [3.809, 9.603, -10.466], [0.041, 1.908, -10.464], [-3.78, 9.583, -10.306], [-0.06, 9.583, -10.309], [-3.799, 5.754, -10.06], [-0.039, 5.757, -10.056], [3.827, 5.811, -10.059], [0.023, 13.5, -10.058], [5.77, 9.59, -9.036], [1.921, 9.632, -8.978], [1.93, 1.935, -8.978], [-1.92, 9.568, -8.837], [1.947, 13.431, -8.758], [1.907, 5.74, -8.754], [5.772, 5.911, -8.741], [-1.92, 5.762, -8.702], [-5.768, 7.731, -7.514], [-1.921, 3.766, -7.513], [1.926, 7.733, -7.514], [-1.922, 11.561, -7.511], [1.922, 3.79, -7.482], [1.928, 11.485, -7.481], [5.771, 7.81, -7.452], [-1.921, 7.705, -7.411], [0.014, 0.027, -6.124], [-0.007, 3.817, -6.13], [3.857, 11.51, -6.13], [-3.866, 7.706, -6.111], [-3.839, 11.529, -6.129], [3.835, 7.72, -6.124], [0.024, 7.706, -6.111], [-0.006, 11.53, -6.13], [0.0, 1.923, -4.76], [0.0, 5.77, -4.76], [-3.846, 5.77, -4.76], [-3.846, 9.616, -4.76], [3.846, 5.77, -4.76], [3.846, 9.616, -4.76], [0.0, 9.616, -4.76], [0.0, 13.462, -4.76], [-5.77, 5.77, -3.4], [1.923, 1.923, -3.4], [-1.923, 1.923, -3.4], [-1.923, 5.77, -3.4], [-1.923, 9.616, -3.4], [5.77, 5.77, -3.4], [1.923, 5.77, -3.4], [1.923, 9.616, -3.4], [-5.77, 7.693, -2.04], [1.923, 3.846, -2.04], [-1.923, 3.846, -2.04], [-1.923, 7.693, -2.04], [-1.923, 11.539, -2.04], [5.77, 7.693, -2.04], [1.923, 7.693, -2.04], [1.923, 11.539, -2.04], [3.846, 11.539, -0.68], [-3.846, 7.693, -0.68], [0.0, 0.0, -0.68], [0.0, 3.846, -0.68], [0.0, 7.693, -0.68], [0.0, 11.539, -0.68], [3.846, 3.846, -0.68], [3.846, 7.693, -0.68], [-3.846, 5.77, 0.68], [-3.846, 9.616, 0.68], [0.0, 1.923, 0.68], [0.0, 5.77, 0.68], [0.0, 9.616, 0.68], [0.0, 13.462, 0.68], [3.846, 5.77, 0.68], [3.846, 9.616, 0.68], [-1.923, 1.923, 2.04], [-1.923, 5.77, 2.04], [1.923, 13.462, 2.04], [-5.77, 9.616, 2.04], [1.923, 5.77, 2.04], [1.923, 9.616, 2.04], [-1.923, 9.616, 2.04], [5.77, 5.77, 2.04], [-1.923, 3.846, 3.4], [-1.923, 7.693, 3.4], [-5.77, 7.693, 3.4], [1.923, 3.846, 3.4], [1.923, 7.693, 3.4], [1.923, 11.539, 3.4], [-1.923, 11.539, 3.4], [5.77, 7.693, 3.4], [0.0, 0.0, 4.76], [0.0, 3.846, 4.76], [-3.846, 3.846, 4.76], [-3.846, 7.693, 4.76], [3.846, 3.846, 4.76], [3.846, 7.693, 4.76], [0.0, 7.693, 4.76], [0.0, 11.539, 4.76], [-0.015, 1.909, 6.138], [-0.018, 5.781, 6.118], [-3.832, 5.796, 6.103], [-3.829, 9.606, 6.137], [3.872, 5.779, 6.119], [3.858, 9.586, 6.122], [-0.023, 9.591, 6.131], [-0.025, 13.487, 6.114], [-5.77, 5.861, 7.402], [1.929, 5.761, 7.422], [1.921, 9.527, 7.442], [-5.765, 9.608, 7.47], [-1.936, 5.814, 7.506], [5.773, 5.786, 7.534], [5.756, 9.554, 7.536], [-1.924, 9.588, 7.557], [1.915, 11.562, 8.567], [1.933, 3.863, 8.766], [-1.974, 3.85, 8.779], [-1.917, 11.548, 8.873], [1.926, 7.587, 8.877], [-5.76, 7.731, 8.895], [-1.935, 7.68, 9.008], [5.766, 7.653, 9.019], [3.733, 11.573, 10.0], [0.12, 11.572, 10.034], [-0.024, 3.872, 10.046], [3.81, 3.886, 10.183], [0.04, 7.61, 10.341], [3.794, 7.586, 10.375], [-7.634, 7.669, 10.367], [-3.893, 7.698, 10.392], [3.139, 9.673, 11.207], [0.765, 9.668, 11.216], [-4.538, 5.663, 11.422], [0.766, 13.358, 11.429], [0.131, 2.058, 11.481], [-3.976, 9.737, 11.626], [0.062, 5.589, 11.622], [3.699, 5.623, 11.789], [1.876, 2.64, 12.903], [1.808, 4.999, 13.022], [-2.569, 10.37, 13.247], [-1.106, 2.632, 13.254], [3.531, 10.298, 13.324], [0.483, 10.307, 13.337], [-1.055, 4.848, 13.474], [-2.707, 12.577, 13.518], [-4.155, 4.83, 13.519], [0.463, 12.534, 13.53], [-5.658, 7.634, 14.654], [0.507, 7.658, 14.65], [3.56, 7.634, 14.684], [6.66, 7.662, 14.673], [-2.61, 7.649, 14.659], [0.53, 1.822, 14.946], [-4.156, 9.486, 14.968], [5.115, 9.498, 14.984], [-1.091, 9.502, 14.986], [2.016, 9.526, 15.041], [-2.582, 5.233, 15.352], [-1.063, 12.95, 15.36], [0.531, 5.235, 15.328], [2.02, 12.908, 15.402], [3.602, 5.257, 15.507], [2.052, 3.429, 16.127], [-1.001, 3.42, 16.153], [-2.603, 11.104, 16.192], [3.576, 11.114, 16.201], [0.462, 11.118, 16.198], [5.092, 6.332, 17.046], [2.041, 6.336, 17.037], [0.474, 14.024, 17.029], [-4.126, 6.325, 17.013], [-1.011, 6.3, 16.973], [5.101, 8.49, 17.281], [2.026, 8.49, 17.289], [0.481, 0.799, 17.249], [-4.109, 8.491, 17.23], [-1.032, 8.46, 17.25], [-2.574, 11.087, 18.357], [2.046, 3.385, 18.32], [0.469, 11.096, 18.365], [3.565, 11.083, 18.366], [-1.032, 3.381, 18.33], [-2.582, 5.301, 18.654], [2.02, 13.016, 18.69], [0.511, 5.298, 18.667], [3.577, 5.314, 18.72], [-1.055, 13.031, 18.714], [-2.584, 8.658, 19.148], [-5.658, 8.653, 19.159], [0.49, 8.664, 19.175], [3.57, 8.65, 19.196], [6.65, 8.657, 19.189], [5.11, 6.86, 19.988], [2.029, 6.839, 19.938], [0.501, 14.554, 19.97], [-4.116, 6.841, 19.914], [-1.046, 6.834, 19.851], [5.109, 9.763, 20.812], [2.043, 9.798, 20.77], [0.505, 2.067, 20.802], [-4.14, 9.789, 20.757], [-1.053, 9.821, 20.741], [-2.616, 4.239, 20.93], [1.996, 11.962, 20.983], [0.534, 4.234, 20.936], [3.602, 4.258, 20.99], [-1.053, 11.995, 20.997]]}, "structure_relaxed_in_r2scan": {"lattice_angstrom": [[7.693, 7.693, 0.0], [-7.693, 7.693, 0.0], [-6.807, 0.681, 37.717]], "species": ["P", "P", "P", "P", "P", "W", "W", "W", "W", "W", "W", "W", "W", "W", "W", "P", "P", "P", "P", "P", "P", "P", "P", "P", "P", "P", "P", "P", "P", "P", "Si", "Si", "Si", "Si", "Si", "Si", "Si", "Si", "Si", "Si", "Si", "Si", "Si", "Si", "Si", "Si", "Si", "Si", "Si", "Si", "Si", "Si", "Si", "Si", "Si", "Si", "Si", "Si", "Si", "Si", "Si", "Si", "Si", "Si", "Si", "Si", "Si", "Si", "Si", "Si", "Si", "Si", "Si", "Si", "Si", "Si", "Si", "Si", "Si", "Si", "Si", "Si", "Si", "Si", "Si", "Si", "Si", "Si", "Si", "Si", "Si", "Si", "Si", "Si", "Si", "Si", "Si", "Si", "Si", "Si", "Si", "Si", "Si", "Si", "Si", "Si", "Si", "Si", "Si", "Si", "Si", "Si", "Si", "Si", "Si", "Si", "Si", "Si", "Si", "Si", "Si", "Si", "Si", "Si", "Si", "Si", "Si", "Si", "Si", "Si", "Si", "Si", "Si", "Si", "Si", "Si", "Si", "Si", "Si", "Si", "Si", "Si", "Si", "Si", "Si", "Si", "Si", "Si", "Si", "Si", "Si", "Si", "Si", "Si", "Si", "Si", "Si", "Si", "Si", "Si", "Si", "Si", "Si", "Si", "Si", "Si", "Si", "Si", "Si", "Si", "Si", "Si", "Si", "Si", "P", "P", "P", "P", "P", "P", "P", "P", "P", "P", "P", "P", "P", "P", "P", "W", "W", "W", "W", "W", "W", "W", "W", "W", "W", "P", "P", "P", "P", "P", "P", "P", "P", "P", "P", "P", "P", "P", "P", "P", "P", "P", "P", "P", "P", "W", "W", "W", "W", "W", "W", "W", "W", "W", "W", "P", "P", "P", "P", "P", "P", "P", "P", "P", "P", "P", "P", "P", "P", "P"], "cartesian_positions_angstrom": [[5.77, 6.114, -15.786], [2.704, 6.135, -15.684], [1.146, 13.831, -15.653], [-3.475, 6.154, -15.571], [-0.362, 6.152, -15.593], [4.259, 8.072, -15.375], [7.277, 8.075, -15.368], [1.203, 8.087, -15.288], [-5.041, 8.095, -15.278], [-1.916, 8.081, -15.28], [-1.919, 11.292, -14.962], [-3.465, 3.728, -14.711], [-0.38, 3.729, -14.724], [1.167, 11.374, -14.837], [2.687, 3.685, -14.853], [2.696, 9.603, -13.9], [1.156, 1.914, -13.896], [5.772, 9.537, -13.924], [-0.391, 9.608, -13.901], [-3.45, 9.611, -13.899], [-0.479, 12.346, -13.347], [4.326, 4.652, -13.351], [4.654, 6.912, -13.26], [-0.809, 14.605, -13.254], [2.481, 12.454, -13.141], [1.365, 4.764, -13.16], [1.506, 7.085, -12.969], [-5.348, 7.086, -12.959], [-1.92, 7.131, -12.947], [-1.919, 4.77, -13.006], [-3.715, 3.893, -11.711], [-0.121, 3.894, -11.716], [3.384, 7.558, -11.567], [-7.229, 7.556, -11.562], [-0.17, 7.597, -11.556], [-3.67, 7.596, -11.552], [-0.724, 11.608, -11.234], [-3.123, 11.608, -11.236], [3.816, 9.589, -10.409], [0.034, 1.898, -10.411], [-3.794, 9.574, -10.262], [-0.049, 9.574, -10.264], [-3.775, 5.706, -10.156], [-0.065, 5.707, -10.159], [3.814, 5.789, -10.059], [0.036, 13.48, -10.057], [5.772, 9.586, -8.999], [1.925, 9.626, -8.944], [1.924, 1.932, -8.945], [-1.921, 9.567, -8.812], [1.983, 13.401, -8.797], [1.868, 5.709, -8.798], [5.77, 5.912, -8.749], [-1.919, 5.737, -8.756], [-5.76, 7.701, -7.532], [-1.922, 3.774, -7.513], [1.916, 7.701, -7.532], [-1.922, 11.565, -7.51], [1.909, 3.794, -7.471], [1.94, 11.486, -7.47], [5.771, 7.797, -7.435], [-1.922, 7.674, -7.425], [0.024, 0.019, -6.125], [-0.014, 3.82, -6.122], [3.863, 11.512, -6.122], [-3.864, 7.7, -6.117], [-3.842, 11.534, -6.131], [3.824, 7.712, -6.125], [0.02, 7.7, -6.117], [-0.002, 11.534, -6.13], [0.0, 1.923, -4.76], [0.0, 5.77, -4.76], [-3.846, 5.77, -4.76], [-3.846, 9.616, -4.76], [3.846, 5.77, -4.76], [3.846, 9.616, -4.76], [0.0, 9.616, -4.76], [0.0, 13.462, -4.76], [-5.77, 5.77, -3.4], [1.923, 1.923, -3.4], [-1.923, 1.923, -3.4], [-1.923, 5.77, -3.4], [-1.923, 9.616, -3.4], [5.77, 5.77, -3.4], [1.923, 5.77, -3.4], [1.923, 9.616, -3.4], [-5.77, 7.693, -2.04], [1.923, 3.846, -2.04], [-1.923, 3.846, -2.04], [-1.923, 7.693, -2.04], [-1.923, 11.539, -2.04], [5.77, 7.693, -2.04], [1.923, 7.693, -2.04], [1.923, 11.539, -2.04], [3.846, 11.539, -0.68], [-3.846, 7.693, -0.68], [0.0, 0.0, -0.68], [0.0, 3.846, -0.68], [0.0, 7.693, -0.68], [0.0, 11.539, -0.68], [3.846, 3.846, -0.68], [3.846, 7.693, -0.68], [-3.846, 5.77, 0.68], [-3.846, 9.616, 0.68], [0.0, 1.923, 0.68], [0.0, 5.77, 0.68], [0.0, 9.616, 0.68], [0.0, 13.462, 0.68], [3.846, 5.77, 0.68], [3.846, 9.616, 0.68], [-1.923, 1.923, 2.04], [-1.923, 5.77, 2.04], [1.923, 13.462, 2.04], [-5.77, 9.616, 2.04], [1.923, 5.77, 2.04], [1.923, 9.616, 2.04], [-1.923, 9.616, 2.04], [5.77, 5.77, 2.04], [-1.923, 3.846, 3.4], [-1.923, 7.693, 3.4], [-5.77, 7.693, 3.4], [1.923, 3.846, 3.4], [1.923, 7.693, 3.4], [1.923, 11.539, 3.4], [-1.923, 11.539, 3.4], [5.77, 7.693, 3.4], [0.0, 0.0, 4.76], [0.0, 3.846, 4.76], [-3.846, 3.846, 4.76], [-3.846, 7.693, 4.76], [3.846, 3.846, 4.76], [3.846, 7.693, 4.76], [0.0, 7.693, 4.76], [0.0, 11.539, 4.76], [-0.014, 1.913, 6.137], [-0.02, 5.778, 6.119], [-3.834, 5.795, 6.106], [-3.837, 9.61, 6.138], [3.868, 5.776, 6.121], [3.853, 9.587, 6.122], [-0.025, 9.596, 6.131], [-0.026, 13.483, 6.117], [-5.772, 5.864, 7.414], [1.924, 5.754, 7.431], [1.917, 9.536, 7.451], [-5.77, 9.62, 7.481], [-1.937, 5.815, 7.506], [5.769, 5.784, 7.533], [5.755, 9.563, 7.525], [-1.93, 9.604, 7.549], [1.915, 11.567, 8.59], [1.93, 3.863, 8.801], [-1.966, 3.851, 8.783], [-1.932, 11.551, 8.891], [1.925, 7.594, 8.865], [-5.758, 7.737, 8.897], [-1.941, 7.697, 8.978], [5.777, 7.663, 8.99], [3.745, 11.579, 10.023], [0.111, 11.578, 10.06], [-0.036, 3.862, 10.08], [3.806, 3.886, 10.229], [0.024, 7.626, 10.311], [3.81, 7.593, 10.332], [-7.635, 7.675, 10.359], [-3.888, 7.703, 10.377], [3.155, 9.659, 11.21], [0.767, 9.661, 11.228], [-4.53, 5.686, 11.438], [0.771, 13.382, 11.445], [0.157, 2.034, 11.532], [-3.966, 9.705, 11.674], [0.061, 5.627, 11.611], [3.719, 5.678, 11.8], [1.897, 2.716, 12.894], [1.82, 5.106, 13.008], [-2.535, 10.389, 13.242], [-1.11, 2.651, 13.264], [3.548, 10.293, 13.314], [0.498, 10.323, 13.337], [-1.033, 4.884, 13.473], [-2.727, 12.595, 13.54], [-4.152, 4.826, 13.515], [0.474, 12.548, 13.531], [-5.656, 7.589, 14.573], [0.532, 7.672, 14.636], [3.585, 7.628, 14.67], [6.678, 7.658, 14.728], [-2.589, 7.634, 14.705], [0.55, 1.793, 14.911], [-4.159, 9.433, 14.893], [5.127, 9.497, 14.966], [-1.08, 9.502, 14.959], [2.029, 9.523, 15.013], [-2.577, 5.258, 15.336], [-1.061, 12.97, 15.347], [0.566, 5.291, 15.305], [2.035, 12.896, 15.402], [3.624, 5.313, 15.537], [2.098, 3.44, 16.076], [-0.948, 3.434, 16.122], [-2.622, 11.101, 16.166], [3.582, 11.113, 16.174], [0.476, 11.11, 16.175], [5.108, 6.338, 17.079], [2.058, 6.345, 17.051], [0.484, 14.003, 17.043], [-4.128, 6.313, 17.012], [-0.992, 6.302, 16.975], [5.125, 8.49, 17.255], [2.046, 8.49, 17.254], [0.488, 0.773, 17.213], [-4.114, 8.468, 17.186], [-1.027, 8.453, 17.208], [-2.576, 11.08, 18.34], [2.062, 3.382, 18.272], [0.484, 11.083, 18.344], [3.577, 11.072, 18.336], [-1.013, 3.38, 18.3], [-2.569, 5.31, 18.62], [2.032, 13.013, 18.681], [0.524, 5.312, 18.649], [3.586, 5.337, 18.729], [-1.045, 13.028, 18.718], [-2.575, 8.659, 19.105], [-5.646, 8.656, 19.121], [0.498, 8.668, 19.138], [3.584, 8.654, 19.165], [6.666, 8.653, 19.158], [5.114, 6.874, 19.973], [2.036, 6.858, 19.917], [0.516, 14.571, 19.946], [-4.106, 6.869, 19.877], [-1.036, 6.858, 19.814], [5.118, 9.749, 20.804], [2.045, 9.774, 20.781], [0.522, 2.049, 20.792], [-4.122, 9.764, 20.764], [-1.042, 9.787, 20.739], [-2.605, 4.223, 20.868], [2.004, 11.95, 20.967], [0.548, 4.216, 20.875], [3.613, 4.248, 20.976], [-1.044, 11.972, 21.029]]}}, {"contact_face": "(021)", "contact_strains_percent": [1.5, -2.2], "area_angstrom2": 118.4, "formula": "P69Si136W30", "electron_barrier_eV": 0.62, "hole_barrier_eV": 0.5, "interface_energy_J_per_m2": 1.35, "rough_electron_barriers_at_the_semiconductors_upper_and_lower_faces_from_the_field_in_its_middle_eV": [0.73, 0.52], "k_mesh": [4, 2, 1], "largest_force_eV_per_angstrom": 0.122, "relaxation_settled": true, "thickest_mixed_layer_angstrom": 0.0, "contact_atoms": 99, "contact_atoms_over_3.6_angstrom_from_the_semiconductors": 67, "structure_from_the_learned_potential": {"lattice_angstrom": [[-7.693, 0.0, 0.0], [-3.846, -15.386, 0.0], [-1.635, -3.273, 36.075]], "species": ["P", "P", "P", "P", "P", "W", "W", "W", "W", "W", "W", "W", "W", "W", "W", "P", "P", "P", "P", "P", "P", "P", "P", "P", "P", "P", "P", "P", "P", "P", "Si", "Si", "Si", "Si", "Si", "Si", "Si", "Si", "Si", "Si", "Si", "Si", "Si", "Si", "Si", "Si", "Si", "Si", "Si", "Si", "Si", "Si", "Si", "Si", "Si", "Si", "Si", "Si", "Si", "Si", "Si", "Si", "Si", "Si", "Si", "Si", "Si", "Si", "Si", "Si", "Si", "Si", "Si", "Si", "Si", "Si", "Si", "Si", "Si", "Si", "Si", "Si", "Si", "Si", "Si", "Si", "Si", "Si", "Si", "Si", "Si", "Si", "Si", "Si", "Si", "Si", "Si", "Si", "Si", "Si", "Si", "Si", "Si", "Si", "Si", "Si", "Si", "Si", "Si", "Si", "Si", "Si", "Si", "Si", "Si", "Si", "Si", "Si", "Si", "Si", "Si", "Si", "Si", "Si", "Si", "Si", "Si", "Si", "Si", "Si", "Si", "Si", "Si", "Si", "Si", "Si", "Si", "Si", "Si", "Si", "Si", "Si", "Si", "Si", "Si", "Si", "Si", "Si", "Si", "Si", "Si", "Si", "Si", "Si", "Si", "Si", "Si", "Si", "Si", "Si", "Si", "Si", "Si", "Si", "Si", "Si", "P", "P", "P", "P", "P", "P", "P", "P", "P", "P", "P", "P", "P", "P", "W", "W", "W", "W", "W", "W", "W", "W", "W", "W", "P", "P", "P", "P", "P", "P", "P", "P", "P", "P", "P", "P", "P", "P", "P", "P", "P", "P", "P", "P", "W", "W", "W", "W", "W", "W", "W", "W", "W", "W", "P", "P", "P", "P", "P", "P", "P", "P", "P", "P", "P", "P", "P", "P", "P"], "cartesian_positions_angstrom": [[-5.726, -15.241, -14.446], [-6.449, -12.207, -14.465], [-1.111, -2.937, -14.402], [-7.28, -9.037, -14.424], [-8.036, -6.03, -14.337], [-5.086, -10.214, -14.133], [-4.215, -13.325, -14.156], [-7.338, -0.966, -14.122], [-6.594, -4.043, -13.99], [-5.817, -7.142, -13.924], [-3.502, -3.383, -13.661], [-9.632, -9.533, -13.657], [-8.757, -12.59, -13.627], [-2.729, -6.534, -13.574], [-4.237, -0.274, -13.582], [-3.195, -11.473, -12.866], [-5.544, -2.17, -12.687], [-10.094, -14.499, -12.689], [-4.036, -8.491, -12.609], [-4.706, -5.278, -12.589], [-7.652, -10.6, -12.487], [-2.182, -4.682, -12.075], [-2.978, -1.663, -12.02], [-9.134, -7.869, -11.948], [-0.857, -0.88, -11.962], [-7.389, -13.874, -11.962], [-5.109, -14.02, -11.951], [-7.015, -7.499, -11.671], [-7.748, -4.077, -11.669], [-4.415, -11.318, -11.099], [-3.944, -9.316, -10.313], [-3.642, -4.919, -10.282], [-7.751, -2.17, -10.26], [-7.43, -5.807, -10.232], [-7.726, -10.497, -10.185], [-4.111, -13.232, -10.038], [-3.715, -2.49, -10.016], [-7.764, -12.929, -9.932], [-9.649, -9.622, -9.03], [-5.755, -1.933, -8.96], [-5.869, -9.587, -8.949], [-1.788, -5.773, -8.932], [-5.547, -5.669, -8.885], [-9.758, -13.452, -8.85], [-1.848, -2.046, -8.714], [-5.907, -13.41, -8.601], [-9.577, -7.717, -7.597], [-5.778, -7.648, -7.567], [-5.798, -0.023, -7.548], [-9.73, -11.492, -7.514], [-5.722, -3.803, -7.482], [-1.936, -0.048, -7.441], [-1.814, -3.953, -7.401], [-5.785, -11.423, -7.395], [-3.882, -0.017, -6.131], [-7.766, -11.514, -6.131], [-7.688, -7.677, -6.161], [0.005, -0.008, -6.122], [-3.873, -11.524, -6.072], [-3.83, -7.71, -6.19], [-3.795, -3.849, -6.115], [-7.609, -3.855, -6.075], [-7.693, -13.462, -4.76], [-7.693, -9.616, -4.76], [-7.693, -5.77, -4.76], [-3.846, -13.462, -4.76], [-3.846, -9.616, -4.76], [-3.846, -5.77, -4.76], [-3.846, -1.923, -4.76], [-7.693, -1.923, -4.76], [-1.923, -1.923, -3.4], [-5.77, -13.462, -3.4], [-5.77, -9.616, -3.4], [-5.77, -1.923, -3.4], [-9.616, -13.462, -3.4], [-9.616, -9.616, -3.4], [-1.923, -5.77, -3.4], [-5.77, -5.77, -3.4], [-1.923, 0.0, -2.04], [-5.77, -11.539, -2.04], [-5.77, -7.693, -2.04], [-5.77, 0.0, -2.04], [-9.616, -11.539, -2.04], [-9.616, -7.693, -2.04], [-1.923, -3.846, -2.04], [-5.77, -3.846, -2.04], [-7.693, -3.846, -0.68], [0.0, 0.0, -0.68], [-3.846, -11.539, -0.68], [-3.846, -3.846, -0.68], [-3.846, 0.0, -0.68], [-7.693, -11.539, -0.68], [-7.693, -7.693, -0.68], [-3.846, -7.693, -0.68], [-7.693, -1.923, 0.68], [-3.846, -13.462, 0.68], [-3.846, -9.616, 0.68], [-3.846, -1.923, 0.68], [-7.693, -13.462, 0.68], [-7.693, -9.616, 0.68], [-7.693, -5.77, 0.68], [-3.846, -5.77, 0.68], [-5.77, -5.77, 2.04], [-5.77, -1.923, 2.04], [-9.616, -13.462, 2.04], [-1.923, -5.77, 2.04], [-1.923, -1.923, 2.04], [-5.77, -13.462, 2.04], [-5.77, -9.616, 2.04], [-9.616, -9.616, 2.04], [-5.77, -3.846, 3.4], [-5.77, 0.0, 3.4], [-9.616, -11.539, 3.4], [-1.923, -3.846, 3.4], [-1.923, 0.0, 3.4], [-5.77, -11.539, 3.4], [-5.77, -7.693, 3.4], [-9.616, -7.693, 3.4], [-3.846, -7.693, 4.76], [-3.846, -3.846, 4.76], [-3.846, 0.0, 4.76], [-7.693, -7.693, 4.76], [-7.693, -3.846, 4.76], [0.0, 0.0, 4.76], [-3.846, -11.539, 4.76], [-7.693, -11.539, 4.76], [-3.869, -5.775, 6.152], [-3.861, -1.938, 6.148], [-7.706, -13.46, 6.073], [-7.65, -5.756, 6.13], [-7.687, -1.928, 6.15], [-3.861, -13.467, 6.108], [-3.867, -9.612, 6.144], [-7.672, -9.613, 6.093], [-9.606, -13.562, 7.422], [-9.578, -9.663, 7.424], [-1.896, -5.761, 7.431], [-5.812, -13.372, 7.426], [-1.93, -1.902, 7.504], [-5.811, -9.556, 7.53], [-5.774, -1.998, 7.565], [-5.776, -5.776, 7.604], [-9.581, -11.642, 8.716], [-9.5, -7.713, 8.725], [-5.86, -15.266, 8.764], [-1.933, -3.871, 8.847], [-5.859, -11.488, 8.859], [-5.732, -0.047, 8.876], [-5.83, -7.694, 9.016], [-5.786, -3.879, 9.054], [-3.817, -11.461, 10.002], [-3.701, -7.679, 10.05], [-3.908, -15.275, 10.035], [-7.792, -11.641, 10.246], [-3.832, -0.019, 10.31], [-7.792, -3.948, 10.369], [-3.778, -3.841, 10.361], [-7.795, -7.73, 10.447], [-0.811, -1.835, 11.124], [-2.994, -9.6, 11.157], [-3.157, -5.86, 11.409], [-3.808, -13.298, 11.391], [-3.13, -1.888, 11.579], [-8.339, -9.811, 11.596], [-7.646, -13.523, 11.74], [-8.445, -5.802, 11.824], [-5.593, -13.348, 12.678], [-5.999, -10.081, 12.776], [-6.46, -7.017, 12.835], [-0.25, -0.95, 13.054], [-5.837, -0.478, 13.112], [-10.146, -12.735, 13.091], [-3.888, -9.656, 13.159], [-4.379, -6.398, 13.207], [-6.315, -3.717, 13.432], [-3.092, -1.605, 13.936], [-8.455, -10.614, 13.903], [-7.734, -13.795, 14.077], [-2.258, -4.456, 14.297], [-9.159, -7.592, 14.295], [-7.742, -5.62, 14.498], [-6.295, -11.793, 14.484], [-5.514, -14.986, 14.505], [-7.001, -8.651, 14.553], [-0.756, -2.681, 14.662], [-3.11, -11.142, 14.912], [-3.811, -8.033, 14.981], [-10.04, -14.235, 14.998], [-4.662, -4.927, 15.089], [-5.432, -1.968, 15.068], [-4.449, -13.057, 15.661], [-5.197, -9.959, 15.752], [-5.922, -6.868, 15.81], [-7.501, -0.754, 15.819], [-6.712, -3.847, 15.932], [-4.742, -0.116, 16.569], [-9.368, -12.422, 16.547], [-3.94, -3.161, 16.602], [-3.173, -6.272, 16.623], [-2.426, -9.393, 16.558], [-6.494, -15.095, 16.796], [-7.282, -11.977, 16.788], [-1.846, -2.764, 16.861], [-8.767, -5.862, 16.843], [-8.032, -8.942, 16.83], [-7.528, -0.728, 17.965], [-4.461, -13.048, 17.854], [-6.742, -3.847, 18.074], [-5.968, -6.919, 17.974], [-5.222, -9.988, 17.924], [-9.918, -14.163, 18.222], [-3.014, -11.106, 18.23], [-5.306, -1.867, 18.242], [-4.517, -4.95, 18.263], [-3.759, -8.049, 18.258], [-2.15, -1.196, 18.731], [-6.779, -13.498, 18.703], [-1.387, -4.29, 18.759], [-8.307, -7.379, 18.761], [-7.552, -10.43, 18.752], [-4.24, -0.031, 19.456], [-8.886, -12.325, 19.468], [-3.485, -3.103, 19.48], [-2.719, -6.201, 19.514], [-9.653, -9.272, 19.544], [-5.337, -14.767, 20.307], [-6.147, -11.729, 20.385], [-0.693, -2.501, 20.327], [-7.652, -5.62, 20.383], [-6.909, -8.68, 20.437], [-10.914, -14.362, 20.504], [-4.038, -11.312, 20.537], [-6.292, -2.033, 20.548], [-5.559, -5.124, 20.535], [-4.79, -8.269, 20.546]]}, "structure_relaxed_in_r2scan": {"lattice_angstrom": [[-7.693, 0.0, 0.0], [-3.846, -15.386, 0.0], [-1.621, -3.323, 36.045]], "species": ["P", "P", "P", "P", "P", "W", "W", "W", "W", "W", "W", "W", "W", "W", "W", "P", "P", "P", "P", "P", "P", "P", "P", "P", "P", "P", "P", "P", "P", "P", "Si", "Si", "Si", "Si", "Si", "Si", "Si", "Si", "Si", "Si", "Si", "Si", "Si", "Si", "Si", "Si", "Si", "Si", "Si", "Si", "Si", "Si", "Si", "Si", "Si", "Si", "Si", "Si", "Si", "Si", "Si", "Si", "Si", "Si", "Si", "Si", "Si", "Si", "Si", "Si", "Si", "Si", "Si", "Si", "Si", "Si", "Si", "Si", "Si", "Si", "Si", "Si", "Si", "Si", "Si", "Si", "Si", "Si", "Si", "Si", "Si", "Si", "Si", "Si", "Si", "Si", "Si", "Si", "Si", "Si", "Si", "Si", "Si", "Si", "Si", "Si", "Si", "Si", "Si", "Si", "Si", "Si", "Si", "Si", "Si", "Si", "Si", "Si", "Si", "Si", "Si", "Si", "Si", "Si", "Si", "Si", "Si", "Si", "Si", "Si", "Si", "Si", "Si", "Si", "Si", "Si", "Si", "Si", "Si", "Si", "Si", "Si", "Si", "Si", "Si", "Si", "Si", "Si", "Si", "Si", "Si", "Si", "Si", "Si", "Si", "Si", "Si", "Si", "Si", "Si", "Si", "Si", "Si", "Si", "Si", "Si", "P", "P", "P", "P", "P", "P", "P", "P", "P", "P", "P", "P", "P", "P", "W", "W", "W", "W", "W", "W", "W", "W", "W", "W", "P", "P", "P", "P", "P", "P", "P", "P", "P", "P", "P", "P", "P", "P", "P", "P", "P", "P", "P", "P", "W", "W", "W", "W", "W", "W", "W", "W", "W", "W", "P", "P", "P", "P", "P", "P", "P", "P", "P", "P", "P", "P", "P", "P", "P"], "cartesian_positions_angstrom": [[-5.717, -15.24, -14.455], [-6.441, -12.188, -14.48], [-1.097, -2.915, -14.411], [-7.268, -9.02, -14.46], [-8.023, -6.0, -14.344], [-5.066, -10.206, -14.106], [-4.215, -13.291, -14.16], [-7.327, -0.935, -14.107], [-6.582, -4.018, -14.013], [-5.795, -7.111, -13.926], [-3.46, -3.364, -13.681], [-9.606, -9.534, -13.657], [-8.741, -12.565, -13.65], [-2.688, -6.5, -13.559], [-4.229, -0.265, -13.584], [-3.181, -11.486, -12.872], [-5.486, -2.194, -12.637], [-10.056, -14.497, -12.639], [-3.962, -8.412, -12.596], [-4.678, -5.234, -12.578], [-7.598, -10.581, -12.493], [-2.19, -4.649, -12.055], [-2.977, -1.638, -12.016], [-9.105, -7.889, -11.934], [-0.839, -0.851, -11.943], [-7.376, -13.887, -11.97], [-5.102, -13.979, -11.953], [-6.968, -7.507, -11.655], [-7.74, -4.054, -11.666], [-4.391, -11.293, -11.097], [-3.89, -9.297, -10.304], [-3.709, -4.964, -10.283], [-7.759, -2.169, -10.244], [-7.449, -5.805, -10.232], [-7.702, -10.485, -10.173], [-4.082, -13.207, -10.041], [-3.794, -2.519, -10.06], [-7.77, -12.918, -9.946], [-9.62, -9.623, -9.005], [-5.771, -1.936, -8.931], [-5.836, -9.589, -8.934], [-1.834, -5.796, -8.965], [-5.573, -5.676, -8.877], [-9.744, -13.46, -8.84], [-1.903, -2.064, -8.751], [-5.901, -13.414, -8.622], [-9.568, -7.714, -7.582], [-5.783, -7.652, -7.555], [-5.804, -0.024, -7.534], [-9.727, -11.497, -7.503], [-5.747, -3.819, -7.464], [-1.94, -0.064, -7.469], [-1.828, -3.966, -7.427], [-5.77, -11.435, -7.396], [-3.878, -0.016, -6.134], [-7.756, -11.513, -6.134], [-7.685, -7.678, -6.15], [-0.009, -0.008, -6.126], [-3.867, -11.528, -6.065], [-3.828, -7.713, -6.189], [-3.805, -3.852, -6.123], [-7.638, -3.854, -6.074], [-7.693, -13.462, -4.76], [-7.693, -9.616, -4.76], [-7.693, -5.77, -4.76], [-3.846, -13.462, -4.76], [-3.846, -9.616, -4.76], [-3.846, -5.77, -4.76], [-3.846, -1.923, -4.76], [-7.693, -1.923, -4.76], [-1.923, -1.923, -3.4], [-5.77, -13.462, -3.4], [-5.77, -9.616, -3.4], [-5.77, -1.923, -3.4], [-9.616, -13.462, -3.4], [-9.616, -9.616, -3.4], [-1.923, -5.77, -3.4], [-5.77, -5.77, -3.4], [-1.923, 0.0, -2.04], [-5.77, -11.539, -2.04], [-5.77, -7.693, -2.04], [-5.77, 0.0, -2.04], [-9.616, -11.539, -2.04], [-9.616, -7.693, -2.04], [-1.923, -3.846, -2.04], [-5.77, -3.846, -2.04], [-7.693, -3.846, -0.68], [0.0, 0.0, -0.68], [-3.846, -11.539, -0.68], [-3.846, -3.846, -0.68], [-3.846, 0.0, -0.68], [-7.693, -11.539, -0.68], [-7.693, -7.693, -0.68], [-3.846, -7.693, -0.68], [-7.693, -1.923, 0.68], [-3.846, -13.462, 0.68], [-3.846, -9.616, 0.68], [-3.846, -1.923, 0.68], [-7.693, -13.462, 0.68], [-7.693, -9.616, 0.68], [-7.693, -5.77, 0.68], [-3.846, -5.77, 0.68], [-5.77, -5.77, 2.04], [-5.77, -1.923, 2.04], [-9.616, -13.462, 2.04], [-1.923, -5.77, 2.04], [-1.923, -1.923, 2.04], [-5.77, -13.462, 2.04], [-5.77, -9.616, 2.04], [-9.616, -9.616, 2.04], [-5.77, -3.846, 3.4], [-5.77, 0.0, 3.4], [-9.616, -11.539, 3.4], [-1.923, -3.846, 3.4], [-1.923, 0.0, 3.4], [-5.77, -11.539, 3.4], [-5.77, -7.693, 3.4], [-9.616, -7.693, 3.4], [-3.846, -7.693, 4.76], [-3.846, -3.846, 4.76], [-3.846, 0.0, 4.76], [-7.693, -7.693, 4.76], [-7.693, -3.846, 4.76], [0.0, 0.0, 4.76], [-3.846, -11.539, 4.76], [-7.693, -11.539, 4.76], [-3.871, -5.776, 6.149], [-3.873, -1.936, 6.148], [-7.703, -13.458, 6.075], [-7.653, -5.754, 6.129], [-7.705, -1.923, 6.156], [-3.857, -13.466, 6.111], [-3.863, -9.61, 6.148], [-7.67, -9.613, 6.091], [-9.602, -13.548, 7.432], [-9.571, -9.65, 7.43], [-1.9, -5.759, 7.434], [-5.808, -13.368, 7.431], [-1.954, -1.885, 7.517], [-5.813, -9.552, 7.532], [-5.789, -1.985, 7.562], [-5.778, -5.768, 7.598], [-9.562, -11.626, 8.722], [-9.474, -7.707, 8.738], [-5.886, -15.245, 8.788], [-1.965, -3.861, 8.838], [-5.846, -11.482, 8.861], [-5.726, -0.039, 8.878], [-5.832, -7.681, 9.008], [-5.815, -3.871, 9.039], [-3.799, -11.46, 10.011], [-3.698, -7.688, 10.033], [-3.908, -15.294, 10.03], [-7.769, -11.65, 10.254], [-3.854, 0.035, 10.354], [-7.827, -3.958, 10.352], [-3.818, -3.824, 10.353], [-7.77, -7.706, 10.48], [-0.829, -1.852, 11.109], [-2.951, -9.592, 11.155], [-3.178, -5.845, 11.365], [-3.829, -13.315, 11.381], [-3.15, -1.868, 11.574], [-8.292, -9.8, 11.581], [-7.743, -13.472, 11.83], [-8.502, -5.79, 11.821], [-5.616, -13.379, 12.644], [-5.964, -10.119, 12.749], [-6.401, -7.062, 12.802], [-0.243, -0.936, 13.027], [-5.826, -0.46, 13.09], [-10.065, -12.814, 12.994], [-3.873, -9.682, 13.137], [-4.33, -6.442, 13.182], [-6.208, -3.75, 13.377], [-3.069, -1.582, 13.922], [-8.418, -10.661, 13.883], [-7.697, -13.844, 14.129], [-2.209, -4.445, 14.32], [-9.107, -7.646, 14.294], [-7.7, -5.637, 14.432], [-6.255, -11.818, 14.481], [-5.482, -14.988, 14.511], [-6.962, -8.686, 14.52], [-0.707, -2.678, 14.632], [-3.07, -11.165, 14.895], [-3.761, -8.05, 14.964], [-10.004, -14.246, 15.002], [-4.62, -4.951, 15.062], [-5.435, -1.965, 15.046], [-4.403, -13.078, 15.645], [-5.147, -10.038, 15.734], [-5.872, -6.912, 15.782], [-7.482, -0.752, 15.817], [-6.676, -3.877, 15.874], [-4.732, -0.115, 16.562], [-9.346, -12.439, 16.545], [-3.944, -3.152, 16.57], [-3.142, -6.282, 16.617], [-2.388, -9.412, 16.534], [-6.48, -15.127, 16.766], [-7.256, -12.007, 16.753], [-1.848, -2.796, 16.813], [-8.734, -5.893, 16.804], [-7.996, -8.957, 16.801], [-7.505, -0.766, 17.955], [-4.433, -13.076, 17.836], [-6.723, -3.869, 18.01], [-5.937, -6.951, 17.951], [-5.192, -10.022, 17.9], [-9.886, -14.19, 18.22], [-2.967, -11.13, 18.219], [-5.269, -1.882, 18.24], [-4.479, -4.98, 18.243], [-3.714, -8.071, 18.229], [-2.125, -1.214, 18.713], [-6.748, -13.517, 18.69], [-1.354, -4.308, 18.726], [-8.268, -7.392, 18.728], [-7.509, -10.451, 18.73], [-4.21, -0.046, 19.434], [-8.843, -12.341, 19.434], [-3.463, -3.135, 19.461], [-2.67, -6.228, 19.487], [-9.601, -9.296, 19.517], [-5.315, -14.789, 20.285], [-6.111, -11.753, 20.384], [-0.676, -2.522, 20.307], [-7.632, -5.632, 20.376], [-6.879, -8.692, 20.43], [-10.894, -14.409, 20.477], [-3.992, -11.356, 20.509], [-6.271, -2.088, 20.506], [-5.535, -5.176, 20.485], [-4.755, -8.315, 20.508]]}}], "notes_on_the_results": {"notes": ["at electron barriers under 0.11 eV the Fermi level is inside r²SCAN's own conduction band, whose electrons may hold the barrier up", "the search could add or remove atoms at the chemical potentials given, as if from a reservoir, and the interface energy includes what that gained; had the two crystals been their only source, with pure elements left over, the same cells would give 1.54 J/m², or less if those elements reacted in turn"]}, "run_times": ["structure search with the learned potential PET-MAD, 6 runs (197 to 302 atoms): 1,365 to 1,578 s each on 16 vCPUs (AMD EPYC).", "r²SCAN relaxation in our DFT code, 2 runs (235 to 244 atoms): 376 to 526 s each on 16 vCPUs (Intel Xeon).", "r²SCAN single point in our DFT code (244 atoms): 1,291 s on 60 vCPUs (Intel Xeon).", "r²SCAN single point in our DFT code (235 atoms): 178 s on 16 vCPUs (AMD EPYC)."]}